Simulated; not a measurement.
{"formula": "C7H9LiO9S", "space_group": "P-1", "property": "refractive index and optical absorption", "method": {"name": "r²SCAN+rVV10 by independent particles, moved to HSE06's gap, without excitons, local fields, phonons or spin–orbit coupling", "program": "dft", "known_error": "In our tests on 54 crystals with direct gaps over 1.2 eV, it missed the refractive index measured below the gap by 3% on average, while Abbe numbers were about a quarter too high, and absorption near the edge was often only half the measured."}, "notes": ["Local fields would lower the index and the absorption most for light polarised perpendicular to its chains.", "The remaining notes are on the crystal's structure and ground state.", "The gap in r²SCAN+rVV10 is typically 20 to 30% too narrow, by our tests."], "values": {"refractive_index_at_long_wavelengths": 1.73, "electronic_permittivity": 3.01, "refractive_index_at_589_nm": 1.78, "refractive_index_at_589_nm_by_polarisation": {"at 13° from a": 1.53, "nearly perpendicular to the ac plane": 1.8, "at 25° from c": 1.99}, "birefringence_at_long_wavelengths": 0.39, "birefringence_at_589_nm": 0.459, "abbe_number": 20, "onset_of_direct_absorption_at_1_per_μm_eV": 4.08, "onset_above_band_gap_eV": 0.07, "onset_of_direct_absorption_at_10_per_μm_eV": 4.32, "direct_absorption_at_589_nm_per_μm": 0, "efficiency_of_an_ideal_solar_cell_0.5_μm_thick_by_direct_absorption_percent": 0.0}, "structure": {"cell": {"a": 6.556, "b": 7.146, "c": 11.551, "alpha": 83.52, "beta": 78.67, "gamma": 68.61}, "sites": [["Li", "2i", 0.2222, 0.0243, 0.4801], ["H", "2i", -0.0054, 0.0854, 0.3256], ["H", "2i", 0.0503, 0.6353, 0.8133], ["H", "2i", 0.1418, 0.7254, 0.6033], ["H", "2i", 0.0856, 0.5984, 0.3669], ["H", "2i", 0.1581, 0.3434, 0.9007], ["H", "2i", 0.2435, 0.781, 0.1306], ["H", "2i", 0.3169, 0.6133, 0.3601], ["H", "2i", 0.3591, 0.3094, 0.3429], ["H", "2i", 0.4717, 0.3896, 0.1495], ["C", "2i", 0.1192, 0.1247, 0.1018], ["C", "2i", 0.2389, 0.1842, 0.888], ["C", "2i", 0.2312, 0.0514, 0.9859], ["C", "2i", 0.3463, 0.114, 0.778], ["C", "2i", 0.3342, 0.8416, 0.9703], ["C", "2i", 0.4555, 0.9046, 0.7633], ["C", "2i", 0.4464, 0.7707, 0.8596], ["O", "2i", 0.0331, 0.3225, 0.1078], ["O", "2i", 0.056, 0.8675, 0.5931], ["O", "2i", 0.1045, 0.0094, 0.1894], ["O", "2i", 0.1962, 0.2412, 0.5812], ["O", "2i", 0.2416, 0.484, 0.6957], ["O", "2i", 0.241, 0.5376, 0.331], ["O", "2i", 0.328, 0.7066, 0.0591], ["O", "2i", 0.4355, 0.1568, 0.344], ["O", "2i", 0.4348, 0.7656, 0.4105], ["S", "2i", 0.3369, 0.2793, 0.6534]], "relaxed_in": "r²SCAN+rVV10", "starting_structure": "a measured one from the Crystallography Open Database"}, "ground_state": {"method": "r²SCAN+rVV10", "program": "dft", "energy_above_hull_meV_per_atom": 110, "magnetic_order": "none"}, "notes_on_the_results": {"notes": ["Every transition is moved up by 0.78 eV, which makes the least direct gap 4.01 eV, as in HSE06. That is also its band gap.", "The transition across r²SCAN+rVV10's least direct gap, at Γ, is forbidden or nearly so: its Kane energy 2|p|²/m is under 0.01 eV. The first transition at that point whose mean Kane energy is 1 eV or more lies 0.39 eV higher.", "Some polarisation reaches 1 per μm at 4.04 eV, and at 4.47 eV all of them do, a spread of 0.43 eV. The first polarisation lies at 43° from c and the last at 36° from a, 86° apart.", "Up to 11 eV, the mean ε₂, smoothed by 0.1 eV, has peaks of 4.0 at 4.8 eV, 3.4 at 5.6 eV, 1.5 at 7.1 eV and 1.6 at 9.7 eV.", "The onsets share the error of HSE06's gap. In our tests on crystals other than halides to which it gave 4 to 6 eV, HSE06 missed 14 measured band gaps by 0.4 eV on average, nearly always too narrow, and 28 edges of absorption by as much, either way.", "The remaining notes are on the crystal's structure and ground state.", "Its volume ends 7% smaller than in the measured structure from which it began. The calculation leaves out thermal and zero-point expansion."]}, "run_times": {"this_property": ["HSE06 single point with band energies (54 atoms, 12 k-points, bands at 6 k-points): 25 s on 16 vCPUs (AMD EPYC).", "r²SCAN+rVV10 single point with independent-particle optics (54 atoms, 48 k-points, 24-point k-mesh for the optics, 224 bands, k·p interpolation between the k-points): 43 s on 16 vCPUs (AMD EPYC).", "r²SCAN+rVV10 single point with independent-particle optics (54 atoms, 48 k-points, 1 k-point for the optics, 74 empty bands): 41 s on 16 vCPUs (AMD EPYC).", "Together these used 29 vCPU-minutes."]}}